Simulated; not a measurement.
{"formula": "CsHoZnTe3", "space_group": "Cmcm", "property": "point defect", "of": {"defect": "Ba on Cs's site"}, "method": {"name": "r²SCAN+rVV10 supercell at one k-point, searched from several starting structures in PBEsol, corrected for its size, and set against HSE06's band edges", "program": "VASP 6.6.1, with our DFT code for the band edges and the permittivity, and pydefect 0.10.1 for the correction"}, "notes": ["Charges from +1 to −1 were calculated, in a supercell of 48 atoms whose images lie 10.6 Å apart. There, at one mean-value k-point, away from Γ, VASP relaxed eleven defect structures with PBEsol, and then, with r²SCAN+rVV10, the best at each charge that the defect held. A relaxation stops, often at its first step in the second functional, once it is predicted to gain under 4 meV more in the first or 8 meV in the second, and that gain is counted. One that runs out of steps may have up to 50 meV left. The size correction (after Kumagai and Oba) uses a static permittivity of 7.1 to 13.7 by axis.", "This Ba has its usual valence at a charge of +1, so at −1 the last electrons may be trapped on the host's atoms beside it. Only the nearest neighbours are listed, so longer bonds may be left out.", "The remaining notes are on the crystal's structure and ground state.", "Ho is calculated as trivalent, with its 4f electrons held in the core, so their moment and levels are left out. Its PAW file is pslibrary's, regenerated with an added f projector that was set by agreement with VASP.", "The gap in r²SCAN+rVV10 is typically 20 to 30% too narrow, by our tests.", "With spin–orbit coupling a gap in r²SCAN+rVV10 is usually too narrow, so it needn't be nearer the real one than the gap without.", "The ground state's values with spin–orbit coupling are our DFT code's without it, plus the changes that VASP finds in r²SCAN, since our DFT code can't add it with our PAW files that hold 4f electrons in the core."], "caution": "The crystal's structure or ground state is in some doubt; see the notes after the results.", "structure": {"cell": {"a": 4.364, "b": 16.744, "c": 11.568}, "sites": [["Cs", "4c", 0, 0.2554, 0.25], ["Ho", "4a", 0, 0, 0], ["Zn", "4c", 0, 0.5402, 0.25], ["Te", "4c", 0, 0.9419, 0.25], ["Te", "8f", 0, 0.3775, 0.5562]], "relaxed_in": "r²SCAN+rVV10", "starting_structure": "a measured one from the Crystallography Open Database"}, "values": {"host_band_gap_eV": 2.07, "stable_charges": [1, -1], "transition_levels": [{"charges": "+1/-1", "above_valence_band_eV": 1.86, "below_conduction_band_eV": 0.22}], "formation_energy_with_fermi_level_at_valence_band_top_eV": {"+1": -0.43, "-1": 3.28}, "formation_energy_with_fermi_level_in_mid_gap_eV": 0.61, "growth_for_these_energies": {"favours_the_defect": "most", "chemical_potentials_from_elements_at_0_K_eV": {"Ba": -3.16, "Cs": -1.93}, "in_equilibrium_with": ["solid ZnTe from the Materials Project", "solid BaTe from the Materials Project", "solid HoZn₁₁ (structure by analogy)", "solid BaHo₂Te₄ from the Materials Project"]}}, "ground_state": {"method": "r²SCAN+rVV10", "program": "our DFT code", "energy_above_hull_meV_per_atom": 0, "magnetic_order_without_4f_moments": "none"}, "notes_on_the_results": {"notes": ["Aligned by the mean electrostatic potential, HSE06's valence-band top lies 0.22 eV below r²SCAN+rVV10's, and its conduction-band bottom 0.15 eV above r²SCAN+rVV10's, whose gap is 1.70 eV with the supercell's settings. These values leave out spin–orbit coupling, which narrows the ground state's gap by 0.23 eV. The 4f electrons of Ho are held in the core, so any band edge, level or trapping that they would bring is left out. Unless it is said below, a deep level stays put while those edges move, so its depth changes by that edge's shift.", "The level (+1/−1) takes more than one electron at once (negative U), and there the charge 0 lies 0.16 eV higher by a hydrogen-like estimate.", "At a charge of +1, it has 8 Te at 3.63 to 4.15 Å, 2 Zn at 4.03 to 4.11 Å and 2 Cs at 4.50 Å, where Cs had 8 Te at 3.81 to 4.09 Å, 2 Zn at 4.21 Å and 2 Cs at 4.36 Å. At a charge of −1, it has 5 Te at 3.40 to 3.57 Å, 2 Zn at 3.79 to 3.85 Å and 1 Cs at 4.42 Å, where Cs had 8 Te at 3.81 to 4.09 Å, 2 Zn at 4.21 Å and 2 Cs at 4.36 Å (of which 1 Cs is now 4.64 Å away and 3 Te are now 4.21 to 4.43 Å away), and lies 0.6 Å off the site, and one Te atom has moved 1.0 Å towards the defect's site.", "At a charge of −1 the extra electrons spread widely from each of the search's usual starting structures that settled in PBEsol, whose conduction band lies too low. So four distorted starting structures were relaxed again at a k-point where that band lies 0.46 eV higher. The lowest structure that kept those electrons localised was relaxed in r²SCAN+rVV10 at the usual k-point, and kept them there too.", "With the Fermi level less than 0.43 eV above the valence-band top its energy is below zero, so it would form until it had pushed the Fermi level back.", "The remaining notes are on the crystal's structure and ground state.", "The ground state's band edges weren't searched for again with spin–orbit coupling, so its gap with that may be too wide."], "on_the_method": {"known_error": "Twenty donors' levels were 0.15 eV from measured ones on average, but the seven deeper than 0.1 eV were 0.4 off and the worst 1.4; formation energies were 0.5 eV off for Schottky and Frenkel pairs, nearly all in halides, and a like calculation of neutral oxygen vacancies was 0.8 eV off."}}, "run_times": {"this_property": ["Our DFT code, r²SCAN single point, 2 runs (12 atoms): 16 s (24 k-points) and 21 s (120 k-points) on 4 vCPUs (AMD EPYC).", "Our DFT code, r²SCAN single point with band energies (12 atoms, 24 k-points, bands at 49 k-points): 11 s on 16 vCPUs (Intel Xeon).", "Our DFT code, r²SCAN single point with band energies (12 atoms, 24 k-points, bands at 8 k-points): 17 s on 4 vCPUs (AMD EPYC).", "Our DFT code, HSE06 single point with band energies (12 atoms, 24 k-points, bands at 1 k-point): 3.4 min on 16 vCPUs (AMD EPYC).", "Our DFT code, r²SCAN single point with band energies (12 atoms, 81 k-points, bands at 4 k-points): 23 s on 4 vCPUs (AMD EPYC).", "Our DFT code, r²SCAN DFPT Γ-point phonons, permittivity and Born charges with their ground state (12 atoms, 48 k-points, 768-point k-mesh for the field's response in a reduced basis): 18 min on 16 vCPUs (AMD EPYC).", "pydefect, finite-size charge corrections, 11 runs: 2 to 3 s each on 4 vCPUs, summing to 24 s.", "Its runs, timed or not, include those on the perfect crystal, and any on an element, but not those behind its hull of competing phases."]}}